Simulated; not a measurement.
{"series": "As in place of the X (X is the site's own atom), at the dangling bond that H110 leaves in a stack of SiO₂ on Si(001) (model 3), and in stacks of the same bonding, by the channel's share of Ge", "what_changes": "the channel's share of Ge", "about": "These values are gathered from the members' own records, and the series may have further members that aren't given here. A pair of members is compared in the methods that have both. The methods disagree on it if two put it in opposite orders, each by more than any stated margin, and it's otherwise too close to tell if one is within that margin. Signs are counted likewise. A percentage is null where the mean size is within the margin. Agreement between methods doesn't show that they're right.", "quantities": [{"quantity": "the energy that passivation takes up, in eV, with atoms exchanged with their elements and the Fermi level at mid-gap in the material that each member names", "methods_and_checks": [{"for": ["25%: a dangling bond on Si, backed by three Si, with Si₀.₇₅Ge₀.₂₅"], "about": "Plane-wave PAW DFT, with waves that fade out about a cutoff of 510 eV and end at 561, the one k-point (¼, ¼, ¼) and 0.01 eV of Gaussian smearing. The meta-GGA r²SCAN and the screened hybrid HSE06 each relaxed all the atoms, at a fixed lattice. The learned potential PET-MAD proposed the forms. Each defect is in its lowest held charge, and a group such as OH is whole unless a note says otherwise. A layer's band edges are calculated apart, in the same functional on a k-mesh, and lined up by the potential at its inner atoms. They are the bulk material's, and lack a thin layer's confinement, though a monolayer's are those of the lone sheet. A crystal's have r²SCAN's shift from spin–orbit coupling, which nothing else has, and a glass's lie in the tails of its bands. Against 10 measured activation energies of H₂'s reaction with dangling bonds and of the H's loss, with zero-point terms, HSE06 was 0.35 eV off on average (16% of their size). That missed our marks, but beat predicting no change between like cases. The others' mean misses were: HISS 0.36 eV (17%), r²SCAN 0.39 eV (18%). At the Si and Ge of a channel, its barriers counted from H₂ in the gas were on average 0.33 eV too low (21%), and its energies to free an H atom 0.48 eV too high (18%). Some of the measured barriers count from H₂ dissolved in the oxide, which could move that first error by 0.1 eV (6%) either way. Those are all in Si, SiGe, SiC or SiO₂, and no other material's, passivant's or step's energy was checked. r²SCAN's anharmonic X–H stretches were on average 2.6% from 12 measured ones, some of them on free surfaces. That failed our check, as it did no better between like cases than predicting no change. Against 10 measured levels of dangling bonds at Si and SiC under SiO₂, HSE06 was 0.58 eV off on average (28% of the gap). That failed our check, as it did no better between like cases than predicting no change. On Si its +1/0 levels were on average 0.31 eV too low (28%), and its 0/−1 levels 0.13 eV too high (12%). On SiC those of a C adatom over a second-layer C, which may not be the measured centre, were 2.01 eV too high (62%). Against 46 measured levels of main-group defects in bulk crystals, placed in the middle of such stacks' channels, HSE06 gave a value for 43, and was 0.13 eV off on average (7% of the gap). That missed our marks, but beat predicting no change between like cases. Against 24 measured levels of transition metals placed likewise, HSE06 was 0.18 eV off on average (13% of the gap). That passed our check. Against 9 measured levels in insulators, which are less surely assigned, HSE06 gave a value for 7, and was 0.54 eV off on average (8% of the insulator's calculated gap), mostly too low. That missed our marks, but beat predicting no change between like cases. Against 36 measured valence offsets at insulators, HSE06 was 0.73 eV off on average (36% of their size), mostly too low. That missed our marks, but beat predicting no change between like cases. HSE06's isotropic hyperfine couplings were a median of 22% from 9 measured ones. That missed our marks, but beat predicting no change between like cases. On SiO₂ on strained Si₀.₇₅Ge₀.₂₅(001): The disorder of so small a cell leaves a built-in field of about 0.5 V/nm in the film, in HSE06, which shifts its levels with depth. The alloy's order has two planes of pure Si and two of half Ge in turn, which a trend with depth will follow. The three planes beside interface 2 have no Ge."}, {"for": ["50%: a dangling bond on Si, backed by two Si and one Ge, with Si₀.₅Ge₀.₅"], "about": "Plane-wave PAW DFT, with waves that fade out about a cutoff of 510 eV and end at 561, the one k-point (¼, ¼, ¼) and 0.01 eV of Gaussian smearing. The meta-GGA r²SCAN and the screened hybrid HSE06 each relaxed all the atoms, at a fixed lattice. The learned potential PET-MAD proposed the forms. Each defect is in its lowest held charge, and a group such as OH is whole unless a note says otherwise. A layer's band edges are calculated apart, in the same functional on a k-mesh, and lined up by the potential at its inner atoms. They are the bulk material's, and lack a thin layer's confinement, though a monolayer's are those of the lone sheet. A crystal's have r²SCAN's shift from spin–orbit coupling, which nothing else has, and a glass's lie in the tails of its bands. Against 10 measured activation energies of H₂'s reaction with dangling bonds and of the H's loss, with zero-point terms, HSE06 was 0.35 eV off on average (16% of their size). That missed our marks, but beat predicting no change between like cases. The others' mean misses were: HISS 0.36 eV (17%), r²SCAN 0.39 eV (18%). At the Si and Ge of a channel, its barriers counted from H₂ in the gas were on average 0.33 eV too low (21%), and its energies to free an H atom 0.48 eV too high (18%). Some of the measured barriers count from H₂ dissolved in the oxide, which could move that first error by 0.1 eV (6%) either way. Those are all in Si, SiGe, SiC or SiO₂, and no other material's, passivant's or step's energy was checked. r²SCAN's anharmonic X–H stretches were on average 2.6% from 12 measured ones, some of them on free surfaces. That failed our check, as it did no better between like cases than predicting no change. Against 10 measured levels of dangling bonds at Si and SiC under SiO₂, HSE06 was 0.58 eV off on average (28% of the gap). That failed our check, as it did no better between like cases than predicting no change. On Si its +1/0 levels were on average 0.31 eV too low (28%), and its 0/−1 levels 0.13 eV too high (12%). On SiC those of a C adatom over a second-layer C, which may not be the measured centre, were 2.01 eV too high (62%). Against 46 measured levels of main-group defects in bulk crystals, placed in the middle of such stacks' channels, HSE06 gave a value for 43, and was 0.13 eV off on average (7% of the gap). That missed our marks, but beat predicting no change between like cases. Against 24 measured levels of transition metals placed likewise, HSE06 was 0.18 eV off on average (13% of the gap). That passed our check. Against 9 measured levels in insulators, which are less surely assigned, HSE06 gave a value for 7, and was 0.54 eV off on average (8% of the insulator's calculated gap), mostly too low. That missed our marks, but beat predicting no change between like cases. Against 36 measured valence offsets at insulators, HSE06 was 0.73 eV off on average (36% of their size), mostly too low. That missed our marks, but beat predicting no change between like cases. HSE06's isotropic hyperfine couplings were a median of 22% from 9 measured ones. That missed our marks, but beat predicting no change between like cases. For SiO₂ on strained Si₀.₅Ge₀.₅(001), the HSE06 barrier for electrons from Si₀.₅Ge₀.₅ into amorphous SiO₂, as a mean over its interfaces, is 0.70 eV (23%) under one laboratory's measurement. On SiO₂ on strained Si₀.₅Ge₀.₅(001): The disorder of so small a cell leaves a built-in field of about 0.5 V/nm in the film, in HSE06, which shifts its levels with depth."}], "members": [{"member": "25%: a dangling bond on Si, backed by three Si, with Si₀.₇₅Ge₀.₂₅", "HSE06": -1.37, "HISS": -1.43, "r²SCAN": -1.34}, {"member": "50%: a dangling bond on Si, backed by two Si and one Ge, with Si₀.₅Ge₀.₅", "HSE06": -1.38, "HISS": -1.43, "r²SCAN": -1.34}], "agreement": {"margin": 0.05, "all methods": {"on_each_member's_sign": {"agree": 2, "disagree": 0}, "on_each_pair's_order": {"agree": 0, "disagree": 0, "too_close_to_tell": 1}}, "HISS against HSE06": {"on_each_member's_sign": {"agree": 2, "disagree": 0}, "on_each_pair's_order": {"agree": 0, "disagree": 0, "too_close_to_tell": 1}, "mean_difference": -0.055, "mean_absolute_difference_as_percent_of_the_mean_size": 4.0, "mean_absolute_difference_in_changes_between_members_as_percent_of_their_mean_size": null}, "r²SCAN against HSE06": {"on_each_member's_sign": {"agree": 2, "disagree": 0}, "on_each_pair's_order": {"agree": 0, "disagree": 0, "too_close_to_tell": 1}, "mean_difference": 0.035, "mean_absolute_difference_as_percent_of_the_mean_size": 2.5, "mean_absolute_difference_in_changes_between_members_as_percent_of_their_mean_size": null}}}]}